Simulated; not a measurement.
{"formula": "Sr6In2N", "space_group": "Fm-3m", "property": "magnetic ground state among collinear orders", "method": {"name": "r²SCAN", "program": "dft", "known_error": "On metals with no moment on V to Ni or in an f shell in our tests, it told rightly whether a magnet has a net moment or is an antiferromagnet in 4 of 7, gave moments to 7 of 18 that have no magnetic order, and made weak magnets' moments several times too large. Its competing phases and elements may have used any of our builds. Put on one zero, their energies agreed within 0.13 meV per atom in nine of ten, but about one magnetic run in fifty ended in another state."}, "notes": ["The moments are spins alone, and a site's is that within a sphere whose radius is about 0.4 of its atom's shortest bond.", "r²SCAN can give a metal moments that are too large, or that the real one lacks, and can choose the wrong order."], "caution": "Some of these results are doubtful; see the notes after them.", "structure": {"cell": {"a": 10.749}, "sites": [["Sr", "24e", 0.2374, 0, 0], ["In", "8c", 0.25, 0.25, 0.25], ["N", "4a", 0, 0, 0]], "relaxed_in": "r²SCAN", "starting_structure": "a calculated one from the Alexandria database"}, "values": {"magnetic_order": "ferromagnetic", "kind_of_order_is_decided_in_this_method": true, "net_moment_μB_per_formula_unit": 2.45, "magnetisation_T": 0.092, "site_moments_μB": {"Sr": 0.04, "In": 0.31}, "spin_polarisation_at_fermi_level_percent": -31}, "ground_state": {"method": "r²SCAN", "program": "dft", "energy_above_hull_meV_per_atom": 0}, "notes_on_the_results": {"notes": ["By their coarse meshes of k-points, the list's energies can be several meV off.", "The polarisation is averaged over about 0.1 eV, and is negative since it favours the minority spin.", "This is the lowest state found from seven collinear starts. The list's distances and energies, per In, are from rougher runs with fewer k-points, on the structure relaxed from parallel spins. With the two compared states relaxed and with the full k-points, the best other state of short period (spins opposed in 1/3 of the pairs at 5.37 Å) lies 103 meV per In higher. Most of the moment lies outside the spheres of the atoms that count as magnetic, so these energies aren't couplings between those atoms' spins. An order that turns over less often, as with two layers up and two down, or unevenly, as with one spin in four, lies closer to parallel spins, at +5.8 meV per In with the full k-points, but isn't counted as the best other state. At least one more order whose period is longer than the shortest in its direction lies closer too, and isn't counted either. The list leaves out further states, from +103 up."]}}